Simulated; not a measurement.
{"formula": "BaCa2Zn", "space_group": "Immm", "property": "plasma frequency and Fermi velocity", "method": {"name": "r²SCAN", "program": "The DFT code and BoltzTraP2 26.3.1", "known_error": "In our tests on 28 metals, its plasma frequencies missed the measured ones by 13% in the median and were mostly too high, most of all in the magnets Fe and FeSn, at 1.7 and 2.6 times the measured."}, "notes": ["BoltzTraP2 interpolated the bands from 3981 irreducible k-points. The sums over the Fermi surface are at 300 K, without spin–orbit coupling. The plasma frequency is Drude's, unscreened. All electrons are taken to have one mean free path λ, which isn't calculated. Correlations that make electrons heavier are left out.", "These are the figures of the magnetic order that is given, and can change much with that order."], "structure": {"cell": {"a": 3.917, "b": 6.142, "c": 12.717}, "sites": [["Ba", "2a", 0, 0, 0], ["Ca", "4j", 0.5, 0, 0.3092], ["Zn", "2c", 0.5, 0.5, 0]], "relaxed_in": "r²SCAN", "starting_structure": "a calculated one from the Alexandria database"}, "values": {"plasma_frequency_eV": 2.83, "rms_fermi_velocity_1e5_m_per_s": 3.82, "resistivity_times_mean_free_path_1e-16_ohm_m2": 25.8, "lowest_plasma_frequency_eV": 2.62, "highest_plasma_frequency_eV": 3.02, "resistivity_times_mean_free_path_along_best_axis_1e-16_ohm_m2": 24.1, "resistivity_times_mean_free_path_along_worst_axis_1e-16_ohm_m2": 29.4}, "ground_state": {"method": "r²SCAN", "program": "dft", "energy_above_hull_meV_per_atom": null, "magnetic_order": "antiferromagnetic"}, "notes_on_the_results": {"notes": ["The plasma frequency is 3.02 eV along c, 2.83 along a and 2.62 along b, with a root mean square of 2.83. On their own k-mesh, these sums have 0.80 states per eV and atom at the Fermi level.", "The resistivity times λ is 24.1 × 10⁻¹⁶ Ω m² along a, 24.5 along c and 29.4 along b, with a harmonic mean of 25.8.", "The remaining notes are on the crystal's structure and ground state.", "The spin density's absolute value adds up to 0.71 μB per formula unit, and the moments within atomic spheres, without their signs, to 0.05. Before it's relaxed, this state lies 3.1 meV per atom below the one without spin, and 3.0 on a finer k-mesh. Another pattern of the spins is too close in energy to rank, so the pattern is in doubt, and with it the bands near the Fermi level. DFT often gives a metal weak moments that the real one lacks, so this one's may not be real.", "The energy above the hull has no value, since the competing phases weren't searched for spins that no one atom holds, which could lower them too."]}, "run_times": {"this_property": ["r²SCAN single point with band energies (8 atoms, 960 k-points, bands at 85 k-points, spin-polarised): 9.8 min on 4 vCPUs (Intel Xeon).", "r²SCAN single point with band energies, 11 runs (8 atoms, 960 k-points, spin-polarised): from 95 s to 7.1 min (both of those: bands at 320 k-points) on 16 vCPUs (Intel Xeon), summing to 41 min.", "BoltzTraP2, band interpolation and Boltzmann transport, 4 runs (8 atoms, 14 bands): from 6 s (85 irreducible k-points) to 16 s (1,513 irreducible k-points) on 4 vCPUs, summing to 38 s.", "BoltzTraP2, band interpolation and Boltzmann transport (8 atoms, 14 bands, 3,981 irreducible k-points): 31 s on 32 vCPUs (AMD EPYC).", "Together these used 12 vCPU-hours."]}}